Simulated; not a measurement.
{"material": "Pnma PdGe(111) on P-62m Pd₂Ge(10-10)", "family": "joints between two conductors", "design": {"substrate": "Pd2Ge", "film": "PdGe", "fit": 1}, "method": "One abrupt interface between two stoichiometric slabs in vacuum, at 0 K, with the film strained to the substrate. Indices are on the axes of each space group's standard setting. Each crystal was relaxed beforehand in r²SCAN+rVV10 in VASP. The learned potential PET-MAD ranked its faces and endings, and with D3 chose the arrangement, and but for magnetic metals and some other magnets set the film's thinning and inner displacements and each slab's far face, which DFT holds as they are. r²SCAN+rVV10 in our DFT code (PAW, 480 eV, dipole correction) relaxed up to 6 Å on each side of the interface, and the same atoms of each slab alone, for up to three pairs of endings. The values are those of the pair whose joined cell has the lowest energy in that DFT, once their unlike far faces are allowed for. The joined cells have the same atoms, and what one far face costs more than another is taken from single points of the same method, on slabs as wide as one repeat of the ending, which have those far faces, as the potential relaxed them, under the same top.", "check_against_measurements": {"summary": "The works were compared with published values for 30 pairs. The 6 pairs of solid elements, whose values rest on estimated surface energies, were 0.27 J/m² off (root mean square), but the 24 of a metal on a carbide, nitride or boride, mostly measured as liquid drops and then raised by 28% (the median by which the solid metals' calculated surface energies exceed their liquids' measured surface tensions), were 1.3 J/m² too high on average, and their differences hardly beat predicting none (1.15 against 1.26 J/m²). The work functions of 41 faces, nearly all of elements, were 0.31 eV off, and 0.11 eV too low on average. Works between other compounds, and the distance, are unchecked. About a fifth of the library was added after this comparison: most of its magnets, ordered alloys and semimetals, every crystal of over 24 atoms, and those with Pr, Nd or a noble gas.", "properties": {"work of separation": {"bar": "missed, with an error in a change of 1.18 J/m², against a bar of 0.45 and 1.44 for predicting no change", "least_change_taken_as_resolved": "1.45 J/m²"}, "contact potential": {"bar": "missed, with an error in a change of 0.41 eV, against a bar of 0.30 and 0.82 for predicting no change", "least_change_taken_as_resolved": "0.45 eV"}}}, "warnings": ["Nothing tests how far the two crystals would react in time, or whether this interface could be grown. Other faces, endings or oxygen contents can give very different values."], "caution": "Some of these results are doubtful; see the notes after them.", "substrate": {"formula": "Pd2Ge", "space_group": "P-62m", "lattice_lengths_A": [6.668, 6.668, 3.485], "face": "(10-10)", "cells_in_the_ending": 1, "outer_planes_before_relaxing": "Pd, Ge at 0.3 Å, Pd at 0.7 Å, Pd₂Ge at 2.3 Å", "on_the_relaxed_bare_face": "each element's outermost atom lies at a depth of 0.0 Å for Pd and 0.2 Å for Ge", "bare_work_function_eV": 4.76}, "film": {"formula": "PdGe", "space_group": "Pnma", "lattice_lengths_A": [5.766, 3.518, 6.301], "face": "(111)", "cells_in_the_ending": 1, "outer_planes_before_relaxing": "Pd, Pd at 0.3 Å, PdGe at 1.2 Å, PdGe₂ at 1.6 Å", "on_the_relaxed_bare_face": "each element's outermost atom lies at a depth of 0.0 Å for Pd and 0.6 Å for Ge", "note": "The lattice lengths are the unstrained crystal's, and the bare levels the strained film's.", "bare_work_function_eV": 4.51}, "fit": "2 cells of PdGe(111) on 4 of Pd₂Ge(10-10), with [01-1] along [0001], in 92.9 Å² and 152 atoms; the film is strained by +2.1% and −3.5% in the plane and +0.9% along its normal", "values": {"work_of_separation_J_per_m2": 2.68, "shortest_distance_across_A": 2.38, "contact_potential_eV": -0.25}, "standard_errors": {"work_of_separation_J_per_m2": 0.05, "contact_potential_eV": 0.02}, "definitions": {"work_of_separation_J_per_m2": "The energy to part the interface into two relaxed slabs, with the film still strained.", "shortest_distance_across_A": "The shortest distance between an atom of the substrate and one of the film.", "contact_potential_eV": "The film's work function less the substrate's, on the bare faces that join.", "standard_errors": "Rough allowances for tied endings, a field in a slab, charge in r²SCAN's bands or a semimetal's gap on the k-mesh. They aren't statistical, and leave out the method's own error."}, "search": ["the learned potential PET-MAD, with D3's dispersion, relaxed 126 placings of 9 pairs of endings, and has a work of separation of 2.91 J/m² for this one", "Pd₂Ge ends, before relaxing and in one cell of its face, in Pd, Ge at 0.3 Å, Pd at 0.7 Å, Pd₂Ge at 2.3 Å", "PdGe ends, before relaxing and in one cell of its face, in Pd, Pd at 0.3 Å, PdGe at 1.2 Å, PdGe₂ at 1.6 Å"], "other_endings": null, "bonding": "shortest distance across 2.38 Å (Pd–Ge, the film's atom first); contacts within 1.17 times their covalent radii and 0.7 Å of both atoms' shortest: Pd–Ge 6.5 per nm² at 2.38–2.64 Å, Ge–Pd 10.8 per nm² at 2.45–2.91 Å, Pd–Pd 14.0 per nm² at 2.72–3.09 Å", "structure": {"cell_A": [[-6.969, 0.0, 0.0], [-3.485, -13.336, 0.0], [0.0, 0.0, 38.4]], "symbols": "Pd Ge Pd Pd Pd Ge Pd Ge Pd Pd Ge Pd Pd Pd Ge Pd Ge Pd Pd Ge Pd Pd Pd Ge Pd Ge Pd Pd Ge Pd Pd Pd Ge Pd Ge Pd Pd Ge Pd Pd Pd Ge Pd Ge Pd Pd Ge Pd Pd Pd Ge Pd Ge Pd Pd Ge Pd Pd Pd Ge Pd Ge Pd Pd Ge Pd Pd Pd Ge Pd Ge Pd Ge Pd Ge Ge Pd Ge Pd Pd Ge Pd Ge Ge Pd Ge Pd Pd Ge Pd Ge Ge Pd Ge Pd Pd Ge Pd Ge Ge Pd Ge Pd Pd Ge Pd Ge Ge Pd Ge Pd Pd Ge Pd Ge Ge Pd Ge Pd Pd Ge Pd Ge Ge Pd Ge Pd Pd Ge Pd Ge Ge Pd Ge Pd Pd Ge Pd Ge Ge Pd Ge Pd Pd Ge Pd Ge Ge Pd Ge Pd Pd", "substrate_atoms": 72, "positions_from_the_learned_potential_A": [[-6.97, -4.95, 7.3], [-5.23, -0.03, 7.5], [-5.23, -2.49, 7.75], [-6.97, -0.73, 9.32], [-5.23, -5.08, 9.47], [-6.97, -3.3, 9.29], [-5.23, -2.44, 10.88], [-5.22, -6.68, 11.3], [-6.97, -4.6, 11.67], [-6.98, -1.27, 12.79], [-5.21, -3.38, 13.16], [-5.19, -5.79, 13.64], [-7.02, -4.1, 15.09], [-5.18, -1.78, 14.98], [-7.0, -6.66, 15.2], [-5.35, -5.9, 16.88], [-5.32, -3.35, 16.84], [-6.97, -1.53, 17.24], [-3.49, -4.95, 7.3], [-1.74, -0.03, 7.5], [-1.75, -2.49, 7.75], [-3.49, -0.73, 9.32], [-1.75, -5.08, 9.47], [-3.49, -3.3, 9.29], [-1.74, -2.44, 10.88], [-8.71, -6.68, 11.3], [-3.49, -4.6, 11.67], [-3.47, -1.28, 12.79], [-1.78, -3.36, 13.17], [-1.79, -5.79, 13.62], [-3.45, -4.11, 15.25], [-1.8, -1.78, 15.04], [-3.47, -6.6, 15.29], [-1.63, -5.88, 17.05], [-1.71, -3.35, 17.03], [-3.52, -1.47, 17.35], [-6.97, -11.61, 7.3], [-5.23, -6.69, 7.5], [-5.23, -9.16, 7.75], [-6.97, -7.4, 9.32], [-5.23, -11.75, 9.47], [-6.97, -9.97, 9.29], [-5.23, -9.11, 10.88], [-1.74, -0.01, 11.3], [-6.97, -11.27, 11.67], [-6.98, -7.92, 12.84], [-5.25, -9.99, 13.17], [-5.3, -12.43, 13.61], [-7.01, -10.7, 15.23], [-5.21, -8.37, 15.02], [-6.98, -13.3, 15.21], [-5.11, -12.55, 16.63], [-5.02, -10.06, 16.79], [-6.89, -8.44, 17.35], [-3.49, -11.61, 7.3], [-8.71, -6.69, 7.5], [-8.71, -9.16, 7.75], [-3.49, -7.4, 9.32], [-8.72, -11.75, 9.47], [-3.49, -9.97, 9.29], [-8.71, -9.11, 10.88], [-5.22, -0.01, 11.3], [-3.49, -11.27, 11.67], [-3.48, -7.95, 12.81], [-8.65, -9.98, 13.18], [-8.64, -12.45, 13.59], [-3.42, -10.74, 14.97], [-8.73, -8.39, 15.1], [-6.96, -0.05, 15.01], [-8.84, -12.58, 16.7], [-8.84, -10.04, 16.98], [-3.53, -8.11, 17.34], [-4.84, -8.9, 31.1], [-2.71, -7.64, 30.76], [-8.44, -9.83, 30.94], [-9.98, -12.19, 30.79], [-6.85, -7.56, 30.49], [-6.53, -12.78, 30.41], [-6.35, -10.37, 29.63], [-3.54, -10.14, 29.25], [-3.29, -7.61, 28.42], [-9.88, -12.91, 28.2], [-6.74, -8.31, 28.14], [-8.4, -10.7, 28.07], [-7.03, -12.76, 27.83], [-4.95, -11.39, 27.68], [-4.69, -8.91, 26.81], [-8.8, -8.68, 26.53], [-10.29, -12.84, 25.74], [-8.2, -11.46, 25.51], [-3.33, -0.18, 25.39], [-6.73, -9.26, 25.27], [-5.35, -11.32, 25.15], [-3.26, -9.93, 24.92], [-3.01, -7.42, 24.12], [-7.1, -7.2, 23.79], [-8.58, -11.38, 22.98], [-6.51, -10.0, 22.88], [-5.06, -12.06, 22.61], [-5.07, -7.73, 22.4], [-3.67, -9.81, 22.44], [-8.57, -8.38, 22.15], [-9.94, -12.58, 21.37], [-7.02, -12.37, 21.1], [-6.97, -9.77, 20.46], [-4.91, -8.4, 19.93], [-3.56, -10.52, 19.98], [-1.88, -0.12, 18.91], [-8.88, -8.35, 19.64], [-6.88, -6.75, 19.13], [-8.45, -11.21, 19.06], [-5.66, -11.03, 18.87], [-3.1, -2.24, 31.1], [-0.96, -0.97, 30.76], [-6.7, -3.17, 30.94], [-8.24, -5.52, 30.79], [-5.11, -0.89, 30.49], [-4.78, -6.11, 30.41], [-4.61, -3.7, 29.63], [-1.79, -3.47, 29.25], [-1.54, -0.94, 28.42], [-8.14, -6.24, 28.2], [-5.0, -1.65, 28.14], [-6.66, -4.03, 28.07], [-5.29, -6.1, 27.83], [-3.21, -4.72, 27.68], [-2.94, -2.24, 26.81], [-7.06, -2.01, 26.53], [-8.55, -6.17, 25.74], [-6.46, -4.79, 25.51], [-5.07, -6.85, 25.39], [-4.99, -2.59, 25.27], [-3.6, -4.65, 25.15], [-1.51, -3.26, 24.92], [-1.26, -0.75, 24.12], [-5.37, -0.52, 23.86], [-6.83, -4.72, 22.98], [-4.75, -3.33, 22.79], [-3.37, -5.42, 22.57], [-3.31, -1.05, 22.55], [-1.91, -3.13, 22.46], [-6.78, -1.73, 22.29], [-8.23, -5.93, 21.32], [-5.35, -5.68, 20.88], [-5.24, -3.2, 20.31], [-3.25, -1.78, 20.17], [-1.77, -3.81, 20.05], [-3.41, -6.44, 19.28], [-7.24, -1.67, 19.94], [-5.22, -0.36, 19.06], [-6.79, -4.28, 18.68], [-3.66, -4.16, 18.5]], "relaxed_positions_A": [[-6.97, -4.95, 7.3], [-5.23, -0.03, 7.5], [-5.23, -2.49, 7.75], [-6.97, -0.73, 9.32], [-5.23, -5.08, 9.47], [-6.97, -3.3, 9.29], [-5.23, -2.44, 10.88], [-5.22, -6.68, 11.3], [-6.97, -4.6, 11.67], [-6.98, -1.25, 12.79], [-5.21, -3.38, 13.16], [-5.18, -5.79, 13.63], [-7.01, -4.1, 15.07], [-5.19, -1.81, 14.99], [-6.99, -6.66, 15.17], [-5.34, -5.9, 16.85], [-5.3, -3.36, 16.85], [-6.96, -1.55, 17.23], [-3.49, -4.95, 7.3], [-1.74, -0.03, 7.5], [-1.75, -2.49, 7.75], [-3.49, -0.73, 9.32], [-1.75, -5.08, 9.47], [-3.49, -3.3, 9.29], [-1.74, -2.44, 10.88], [-8.71, -6.68, 11.3], [-3.49, -4.6, 11.67], [-3.47, -1.27, 12.8], [-1.78, -3.36, 13.17], [-1.79, -5.8, 13.62], [-3.44, -4.12, 15.26], [-1.78, -1.81, 15.05], [-3.46, -6.63, 15.29], [-1.62, -5.88, 16.99], [-1.71, -3.37, 17.07], [-3.51, -1.52, 17.34], [-6.97, -11.61, 7.3], [-5.23, -6.69, 7.5], [-5.23, -9.16, 7.75], [-6.97, -7.4, 9.32], [-5.23, -11.75, 9.47], [-6.97, -9.97, 9.29], [-5.23, -9.11, 10.88], [-1.74, -0.01, 11.3], [-6.97, -11.27, 11.67], [-6.97, -7.92, 12.83], [-5.24, -9.99, 13.18], [-5.27, -12.42, 13.61], [-6.99, -10.71, 15.26], [-5.22, -8.4, 15.06], [-6.97, -13.34, 15.18], [-5.15, -12.56, 16.65], [-5.03, -10.07, 16.85], [-6.89, -8.46, 17.39], [-3.49, -11.61, 7.3], [-8.71, -6.69, 7.5], [-8.71, -9.16, 7.75], [-3.49, -7.4, 9.32], [-8.72, -11.75, 9.47], [-3.49, -9.97, 9.29], [-8.71, -9.11, 10.88], [-5.22, -0.01, 11.3], [-3.49, -11.27, 11.67], [-3.48, -7.95, 12.84], [-8.67, -9.98, 13.19], [-8.66, -12.44, 13.6], [-3.43, -10.74, 15.04], [-8.7, -8.42, 15.12], [-6.96, -0.05, 15.05], [-8.77, -12.6, 16.71], [-8.83, -10.06, 16.99], [-3.52, -8.11, 17.37], [-4.86, -8.88, 31.12], [-2.72, -7.62, 30.78], [-8.46, -9.82, 30.97], [-10.0, -12.17, 30.82], [-6.87, -7.54, 30.52], [-6.55, -12.76, 30.44], [-6.37, -10.35, 29.66], [-3.55, -10.12, 29.27], [-3.3, -7.59, 28.45], [-9.9, -12.89, 28.23], [-6.76, -8.29, 28.17], [-8.42, -10.68, 28.1], [-7.05, -12.75, 27.85], [-4.97, -11.37, 27.71], [-4.71, -8.89, 26.84], [-8.82, -8.66, 26.56], [-10.31, -12.82, 25.76], [-8.22, -11.44, 25.53], [-3.35, -0.16, 25.42], [-6.75, -9.24, 25.29], [-5.36, -11.3, 25.18], [-3.27, -9.91, 24.95], [-3.03, -7.4, 24.14], [-7.11, -7.16, 23.83], [-8.58, -11.39, 22.98], [-6.53, -9.96, 22.91], [-5.09, -12.03, 22.62], [-5.09, -7.73, 22.42], [-3.69, -9.78, 22.48], [-8.57, -8.38, 22.18], [-9.98, -12.55, 21.35], [-7.05, -12.39, 21.1], [-7.0, -9.82, 20.5], [-4.97, -8.4, 19.91], [-3.56, -10.46, 20.01], [-1.89, -0.14, 18.93], [-8.88, -8.38, 19.66], [-6.92, -6.73, 19.13], [-8.48, -11.21, 19.08], [-5.66, -11.06, 18.92], [-3.12, -2.22, 31.12], [-0.98, -0.95, 30.78], [-6.71, -3.15, 30.97], [-8.26, -5.51, 30.82], [-5.13, -0.88, 30.52], [-4.8, -6.1, 30.44], [-4.63, -3.68, 29.66], [-1.81, -3.45, 29.27], [-1.56, -0.92, 28.45], [-8.16, -6.22, 28.23], [-5.02, -1.63, 28.17], [-6.68, -4.02, 28.1], [-5.31, -6.08, 27.85], [-3.23, -4.7, 27.71], [-2.96, -2.22, 26.84], [-7.07, -1.99, 26.56], [-8.57, -6.16, 25.76], [-6.48, -4.77, 25.53], [-5.09, -6.83, 25.42], [-5.01, -2.57, 25.29], [-3.62, -4.63, 25.18], [-1.53, -3.24, 24.95], [-1.28, -0.74, 24.14], [-5.38, -0.5, 23.9], [-6.85, -4.72, 22.99], [-4.78, -3.29, 22.82], [-3.39, -5.37, 22.61], [-3.32, -1.04, 22.56], [-1.92, -3.12, 22.48], [-6.79, -1.69, 22.29], [-8.27, -5.96, 21.35], [-5.4, -5.7, 20.91], [-5.25, -3.2, 20.33], [-3.24, -1.81, 20.18], [-1.79, -3.84, 20.07], [-3.4, -6.46, 19.39], [-7.24, -1.7, 19.94], [-5.2, -0.36, 19.1], [-6.79, -4.27, 18.68], [-3.68, -4.21, 18.53]], "largest_force_eV_per_A": 0.015}, "notes_on_the_results": {"warnings": ["The comparison with measurements ranked the pairs of endings by their works of separation less the learned potential's costs of cutting their faces, and wasn't repeated with this ranking.", "Another pair of endings ties with the first in this ranking, so its values could have come first."], "why_null": "Values of other_endings that aren't known to be sound are left out."}, "run_times": ["structure search with the learned potential PET-MAD and D3 (152 atoms): 582 s on 16 vCPUs (AMD EPYC).", "r²SCAN+rVV10 relaxation of a slab in our DFT code, 7 runs (72 to 152 atoms): 188 to 1,574 s each on 16 vCPUs (Intel Xeon).", "r²SCAN+rVV10 single point of a slab in our DFT code, 3 runs (152 atoms): 270 to 374 s each on 60 vCPUs (AMD EPYC).", "r²SCAN+rVV10 single point of a slab in our DFT code, 4 runs (72 to 80 atoms): 160 to 205 s each on 16 vCPUs (Intel Xeon).", "r²SCAN+rVV10 single points of two or three slabs that differ in their far faces, for the ranking, in our DFT code, 2 runs (18 to 27 atoms): 99 to 127 s each on 16 vCPUs (Intel Xeon)."]}